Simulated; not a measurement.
{"formula": "Bi2O2(SeO3)", "space_group": "Aem2", "property": "point defect", "of": {"defect": "Mg on Bi's site", "site": ["Bi", "4c", 0.379, 0.25, 0.4682]}, "method": {"name": "r²SCAN+rVV10 supercell at one k-point, searched from several starting structures in PBEsol, corrected for its size, and set against HSE06's band edges", "program": "VASP 6.6.1, with our DFT code for the band edges and the permittivity, and pydefect 0.10.1 for the correction", "known_error": "Twenty-four acceptors' levels were 0.26 eV from measured ones on average, and mostly too deep, and localised holes were up to 0.8 eV too deep; formation energies were 0.5 eV off for Schottky and Frenkel pairs, nearly all in halides, and a like calculation of neutral oxygen vacancies was 0.8 eV off."}, "notes": ["Places off the site weren't searched at a charge of −1, and so small an ion may lie lower at one. Only the nearest neighbours are listed, so longer bonds may be left out. In such a compound of Bi, HSE06's gap may be too wide as well as too narrow, and the levels' depths err with it. The edges' error also passes into the formation energies of charged states, and of those with a shallow or localised carrier.", "The remaining notes are on the crystal's structure and ground state.", "Without spin–orbit coupling, a wide gap in r²SCAN+rVV10 of an oxide of Bi is typically within about 10% of the measured edge of absorption.", "With spin–orbit coupling a gap in r²SCAN+rVV10 is usually too narrow, so it needn't be nearer the real one than the gap without."], "caution": "Some of these results are doubtful; see the notes after them.", "structure": {"cell": {"a": 11.324, "b": 16.244, "c": 5.475}, "sites": [["Bi", "4c", 0.1193, 0.25, 0], ["Bi", "4c", 0.379, 0.25, 0.4682], ["Bi", "8d", 0.1113, 0.0851, 0.4653], ["Se", "8d", 0.3599, 0.0852, 0.9533], ["O", "4a", 0, 0, 0.2499], ["O", "4c", 0.2045, 0.25, 0.3635], ["O", "8d", 0.0109, 0.1625, 0.1958], ["O", "8d", 0.2301, 0.0548, 0.0796], ["O", "8d", 0.3029, 0.1565, 0.7525], ["O", "8d", 0.4221, 0.1452, 0.1732]], "relaxed_in": "r²SCAN+rVV10", "starting_structure": "a measured one from the Crystallography Open Database"}, "values": {"host_band_gap_eV": 4.06, "stable_charges": [0, -1], "further_charges_may_be_stable": true, "transition_levels": [{"charges": "0/-1", "above_valence_band_eV": 0.71, "below_conduction_band_eV": 3.35, "kind": "hole localised at the defect"}], "formation_energy_with_fermi_level_at_valence_band_top_eV": {"0": 1.93, "-1": 2.64}, "formation_energy_with_fermi_level_in_mid_gap_eV": 0.61, "growth_for_these_energies": {"favours_the_defect": "most", "chemical_potentials_from_elements_at_0_K_eV": {"Mg": -4.95, "Bi": -1.82}, "in_equilibrium_with": ["O₂ gas at 1000 K and 1 bar", "solid MgO from the Materials Project", "solid MgSeO₃ (structure by analogy)"]}, "unpaired_electrons": {"0": 1, "-1": 0}, "capture_of_a_carrier": {"charge_before": 0, "captures": "electron", "zero_phonon_line_eV": 3.35, "relaxation_energy_eV": 1.26, "mean_phonon_energy_meV": 40, "huang_rhys_factor": 31.2, "classical_barrier_to_nonradiative_capture_eV": 0.86, "emission_peak_if_radiative_eV": 2.08, "emission_width_at_300_K_eV": 0.66}}, "ground_state": {"method": "r²SCAN+rVV10", "program": "our DFT code", "energy_above_hull_meV_per_atom": 0, "magnetic_order": "none"}, "notes_on_the_results": {"notes": ["Charges from +1 to −1 were calculated, in a supercell of 96 atoms whose images lie 11.3 Å apart. There, at one mean-value k-point, away from Γ, VASP relaxed nine defect structures with PBEsol, and then, with r²SCAN+rVV10, the best at each charge that the defect held. A relaxation stops, often at its first step in the second functional, once it is predicted to gain under 4 meV more in the first or 8 meV in the second, and that gain is counted. One that runs out of steps may have up to 50 meV left. The size correction (after Kumagai and Oba) uses a static permittivity taken as 14 to 117 by axis. In our DFT code's perturbation theory with r²SCAN a polar vibration is too near zero in frequency to fix the permittivity, and that vibration is taken as real and very soft. Of three sites it is on the one that is lowest at a charge of −1, by 0.02 and 0.14 eV in PBEsol. Its other charges were started only there, and on another site its levels may differ.", "Aligned by the mean electrostatic potential, HSE06's valence-band top lies 0.46 eV below r²SCAN+rVV10's, and its conduction-band bottom 0.30 eV above r²SCAN+rVV10's, whose gap is 3.30 eV with the supercell's settings. These values leave out spin–orbit coupling, which narrows the ground state's gap by 0.34 eV. Unless it is said below, a deep level stays put while those edges move, so its depth changes by that edge's shift.", "At the level (0/−1) the hole is localised on a single O (one with 2 Bi and 1 Mg neighbours). Its energy is taken from the orbital that it empties, in the distorted cell with that orbital filled, since r²SCAN would spread it out, and moves with the valence-band top from r²SCAN to HSE06. It isn't clear whether one of its orbitals shifts with a band edge from r²SCAN to HSE06, which leaves its donor level unsettled.", "At a charge of −1, it has 5 O at 1.93 to 2.13 Å, where Bi had 5 O at 2.06 to 2.40 Å, and lies 0.3 Å off the site. At a charge of 0 the defect has the localised hole. 76% of its orbital is on one O, with 10% on another O nearby. The first O's bond to Mg, of 1.93 Å, lengthens by 0.05 Å, and its 2 bonds to Bi, of 2.16 to 2.28 Å, lengthen by between 0.12 and 0.26 Å. The O moves 0.25 Å relative to those neighbours.", "At a charge of 0 the defect can capture an electron from the conduction-band bottom, which frees 3.35 eV. The atoms then move, by 4.8 amu^½ Å in mass-weighted distance, and give 1.26 eV to phonons, so the emission peaks at 2.08 eV. Of that relaxation, 0.31 eV is the correction for the cell's size, mostly for the ions' polarisation beyond it. The motion and its forces are only those within the cell. By the forces that set off that motion, the phonons' mean energy is 40 meV, and so the Huang–Rhys factor is 31. That makes the band 0.53 eV wide at half its height in the cold, and 0.66 eV at 300 K. The two states' parabolas cross 0.86 eV up, which is the classical barrier to capture without light. Any error in HSE06's gap passes into these energies. Stiff modes rule the phonons' mean energy, so the Huang–Rhys factor is a lower bound. The electron is taken from its band's edge, though by this method it first traps itself in this crystal, by 0.44 eV, which would lower the zero-phonon line by as much. In our tests in GaN, this method's emission peaks were 0.15 to 0.9 eV too low.", "At a charge of +1, r²SCAN+rVV10's own state would be stable. It is left out, since this method can't put a further hole's energy on the same footing as the trapped first one's, so the defect may well turn positive.", "These further numbers aren't settled. A state at a charge of +1 isn't counted, since this method can't put a further, loosely held hole on the same footing as the trapped first one. If it is counted, then by r²SCAN+rVV10's own states, at +1, 0 and −1, without the trapped one, (+1/−1) lies 0.71 eV above the valence-band top.", "By this method a hole also traps itself in the perfect crystal, by 0.43 eV, so no more than the rest of its depth binds it to the defect.", "O₂ is taken as no richer than at 1000 K and 1 bar, and all else is at 0 K. With the Fermi level less than 1.42 eV below the conduction-band bottom its energy is below zero, so it would form until it had pushed the Fermi level back.", "The remaining notes are on the crystal's structure and ground state.", "The ground state's band edges weren't searched for again with spin–orbit coupling, so its gap with that may be too wide."]}, "run_times": {"this_property": ["Our DFT code, r²SCAN single point, 2 runs (32 atoms): 33 s (24 k-points) and 1.7 min (96 k-points) on 4 vCPUs (Intel Xeon 6975P-C).", "Our DFT code, r²SCAN single point with band energies, 4 runs (32 atoms): from 38 s (24 k-points, bands at 15 k-points) to 1.9 min (24 k-points, bands at 50 k-points) on 4 vCPUs, summing to 4.9 min.", "Our DFT code, HSE06 single point with band energies (32 atoms, 12 k-points, bands at 3 k-points): 2.4 min on 16 vCPUs (AMD EPYC).", "Our DFT code, r²SCAN DFPT Γ-point phonons, permittivity and Born charges with their ground state (32 atoms, 24 k-points, further k-points of its own for the field's response): 2.2 min on 16 vCPUs (AMD EPYC).", "Our DFT code, r²SCAN DFPT Γ-point phonons with their ground state (32 atoms, 80 k-points): 7.8 min on 16 vCPUs (Intel Xeon).", "pydefect, finite-size charge corrections, 19 runs: 2 to 5 s each on 4 vCPUs (AMD EPYC), summing to 57 s.", "Its runs, timed or not, include those on the perfect crystal, and any on an element, but not those behind its hull of competing phases."]}}